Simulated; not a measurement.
{"formula": "Na2LiOCl", "space_group": "P4/mmm", "property": "spin–orbit splittings at the band edges", "method": {"name": "r²SCAN with spin–orbit coupling", "program": "dft", "known_error": "In our tests on 11 semiconductors with no atom heavier than tellurium, r²SCAN's split-off energies were typically 5% under the measured ones (in Carrier and Wei, arXiv:cond-mat/0403409), while its gaps are usually too narrow, and its spin splittings have had only one test against measurement (Sakano et al., arXiv:1205.3005)."}, "notes": ["The bands, and so the gap, were made self-consistent with spin–orbit coupling, with no atom moved.", "The crystal has an inversion, which with time reversal keeps every level twofold, so no band's spins are split.", "The remaining notes are on the crystal's structure and ground state.", "The gap in r²SCAN is typically 20 to 30% too narrow, by our tests."], "values": {"r²SCAN_gap_without_the_coupling_eV": 3.69, "r²SCAN_gap_with_the_coupling_eV": 3.69, "valence_top_at": "R", "conduction_bottom_at": "Γ", "valence_spin_splitting_meV": 0, "valence_spin_splitting_coefficient_α_eV_Å": 0, "conduction_spin_splitting_meV": 0, "conduction_spin_splitting_coefficient_α_eV_Å": 0}, "structure": {"cell": {"a": 4.589, "c": 3.69}, "sites": [["Na", "2e", 0, 0.5, 0.5], ["Li", "1a", 0, 0, 0], ["O", "1b", 0, 0, 0.5], ["Cl", "1c", 0.5, 0.5, 0]], "relaxed_in": "r²SCAN", "starting_structure": "a calculated one from the Alexandria database"}, "ground_state": {"method": "r²SCAN", "program": "dft", "energy_above_hull_meV_per_atom": 53, "magnetic_order": "none"}, "notes_on_the_results": {"notes": ["Without the coupling, the valence edge at R has three levels within 206 meV. With it, the second pair of levels there lies 136 meV lower than the first, and the third 207 meV lower. The closest fit to one threefold level has a split-off energy of 19 meV. That doesn't count as a value, since unrelated levels can fit so small an energy by chance.", "Without the coupling, the conduction edge isn't a threefold level that lies clear of the other bands, so it gets no split-off energy."]}, "run_times": {"this_property": ["r²SCAN+SOC single point with band energies (5 atoms, 108 k-points, with a search for the band edges over many further k-points): 4 s on 16 vCPUs (Intel Xeon)."]}}